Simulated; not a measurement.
{"formula": "BaCuTe2O7", "space_group": "Ama2", "property": "electronic permittivity and Born charges", "method": {"name": "HSE06 perturbation theory, with the ions held, on the structure from r²SCAN, in its magnetic order and averaged over that order's domains", "program": "dft", "known_error": "In our tests of HSE06 on 15 magnetic insulators, beside four in which it gave no value or didn't finish, the electronic permittivity was typically 6% from the measured one, and no crystal's mean error was much over 10%, except in two compounds of Eu, whose values were 20 and 51% too high."}, "notes": ["The indices and the reflectance, at normal incidence, hold well below the gap and above the vibrations, and the polarisability is by Clausius and Mossotti's relation. A single permittivity is a mean over directions, and the single index and the reflectance follow from the mean electronic permittivity. The principal indices are listed lowest first, and the birefringence is their spread.", "Tensors have x along a and y in the plane of a and b, and a Born tensor is that of the atom at its site's listed position, with a row for each direction of the field. An element's sites are numbered in the structure's order.", "The structure's stability wasn't tested in HSE06.", "The values leave out spin–orbit coupling.", "The remaining notes are on the crystal's structure and ground state.", "r²SCAN can choose the wrong magnetic order, or give one to a crystal that really has none."], "caution": "The crystal's structure or ground state is in some doubt; see the notes after the results.", "values": {"electronic_permittivity": 4.0, "refractive_index": 2.0, "principal_refractive_indices": [1.848, 2.05, 2.092], "birefringence": 0.244, "reflectance_below_the_gap": 0.111, "electronic_polarisability_Å3_per_formula_unit": 18.5, "electronic_permittivity_tensor": [[4.2, 0, 0], [0, 3.41, 0], [0, 0, 4.38]], "born_charges_e": [{"site": "Ba", "mean": 2.87, "tensor": [[2.61, 0, 0], [0, 3.16, -0.16], [0, -0.12, 2.84]]}, {"site": "Cu", "mean": 2.08, "tensor": [[2.9, 0, 0], [0, 1.22, -0.08], [0, -0.14, 2.12]]}, {"site": "Te1", "mean": 5.44, "tensor": [[5.94, 0, 0], [0, 4.39, -0.7], [0, 1.01, 5.99]]}, {"site": "Te2", "mean": 3.89, "tensor": [[3.21, 0, 0], [0, 2.48, -0.48], [0, -1.37, 5.97]]}, {"site": "O1", "mean": -2.17, "tensor": [[-2.64, 1.12, 0], [0.96, -1.9, 0], [0, 0, -1.97]]}, {"site": "O2", "mean": -2.4, "tensor": [[-1.48, 0, 0], [0, -1.55, 0.13], [0, 0.45, -4.18]]}, {"site": "O3", "mean": -2.12, "tensor": [[-1.27, 0, 0], [0, -1.51, 0.28], [0, -0.14, -3.57]]}, {"site": "O4", "mean": -1.95, "tensor": [[-2.27, -0.34, 0.24], [-0.25, -1.69, 0.08], [0.33, 0.03, -1.9]]}, {"site": "O5", "mean": -1.84, "tensor": [[-2.37, -0.84, 0.53], [-0.24, -1.45, 0.03], [0.36, 0.08, -1.7]]}]}, "structure": {"cell": {"a": 5.492, "b": 15.6, "c": 7.226}, "sites": [["Ba", "4b", 0.25, 0.2094, 0], ["Cu", "4b", 0.25, 0.1317, 0.4908], ["Te", "4b", 0.25, 0.4224, 0.7407], ["Te", "4b", 0.25, 0.4289, 0.2448], ["O", "4a", 0, 0, 0.1331], ["O", "4b", 0.25, 0.3665, 0.4991], ["O", "4b", 0.25, 0.4811, 0.9738], ["O", "8c", 0.0023, 0.3435, 0.8109], ["O", "8c", 0.0073, 0.1449, 0.6879]], "relaxed_in": "r²SCAN", "starting_structure": "a measured one from the Crystallography Open Database"}, "ground_state": {"method": "r²SCAN", "program": "dft", "energy_above_hull_meV_per_atom": 0, "magnetic_order": "antiferromagnetic"}, "notes_on_the_results": {"notes": ["The remaining notes are on the crystal's structure and ground state.", "Without a U, the gap in r²SCAN of a compound with moments on an open d shell can be several times too narrow."]}, "run_times": {"this_property": ["HSE06 single point (44 atoms, 12 k-points, spin-polarised): 2.4 min on 16 vCPUs (AMD EPYC).", "HSE06 DFPT permittivity and Born charges with their ground state (44 atoms, 12 k-points, spin-polarised): 80 min on 32 vCPUs (AMD EPYC).", "Together these used 43 vCPU-hours."]}}